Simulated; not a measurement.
{"formula": "LiRuO4", "space_group": "Cmcm", "property": "relaxed structure and formation energy", "method": {"name": "r²SCAN", "program": "dft", "known_error": "On oxides and halides in our tests, it missed measured formation enthalpies by 0.07 eV per atom and volumes by 1% on average. Its competing phases and elements may have used any of our builds. Put on one zero, their energies agreed within 0.13 meV per atom in nine of ten, but about one magnetic run in fifty ended in another state."}, "notes": ["A learned potential took the relaxation's first steps, and DFT finished it. No distortion of lower symmetry was looked for, except any that an order of spins or orbitals brings, so the crystal may be unstable against one.", "The hull is built from a list of measured and predicted phases of these elements, in the same method. Most of those were relaxed by a learned potential and then loosely by DFT, which in a few left the potential's cell as it was.", "In our tests the cohesive energies of 22 transition metals missed by 0.4 eV per atom on average, and a compound carries its elements' errors in proportion.", "The states at the Fermi level are averaged over about 0.1 eV.", "A label such as O1 counts that element's sites, in the structure's order.", "The formation energy is relative to bcc Li, hcp Ru and O₂ molecules.", "Without a U, r²SCAN can turn an insulating oxide or halide with moments into a metal.", "The calculation leaves out spin–orbit coupling, which is strong on Ru, and can change or remove the moments, and with them the order and any gap.", "r²SCAN can give a metal moments that are too large, or that the real one lacks, and can choose the wrong order."], "values": {"formation_energy_eV_per_atom": -1.165, "energy_above_hull_meV_per_atom": 73, "cohesive_energy_eV_per_atom": 4.37, "band_gap_eV": 0.0, "states_at_fermi_level_per_eV_per_atom": 0.64, "unenhanced_sommerfeld_coefficient_mJ_per_K2_per_mol_of_atoms": 1.51, "density_g_per_cm3": 3.74, "volume_Å3_per_atom": 12.72, "magnetic_order": "ferromagnetic", "kind_of_order_is_decided_in_this_method": true, "net_moment_μB_per_formula_unit": 1.0, "dimensions_of_bonding": 3, "is_polar": false, "nearest_neighbours_Å": {"Ru–O": 1.71, "Li–O": 2.07}, "neighbours": {"Li": "6 O (2 at 2.07 and 4 at 2.14 Å) [LiO₆ octahedron, angles 84 to 96°]", "Ru": "4 O (2 at 1.71 and 2 at 1.74 Å) [RuO₄ tetrahedron]", "O1": "1 Ru at 1.71 Å and 1 Li at 2.07 Å", "O2": "1 Ru at 1.74 Å and 2 Li at 2.14 Å"}, "shortest_distances_of_other_pairs_Å": {"Li–Li": 3.17, "Li–Ru": 3.42, "Ru–Ru": 3.98}, "lowest_mixture_of_other_formulas": [{"formula": "LiRuO3", "space_group": "Pnna", "share_of_atoms": 0.833, "formation_energy_eV_per_atom": -1.48, "structure_is_from": "our own calculations"}, {"formula": "O2", "space_group": "C2/m", "share_of_atoms": 0.167, "formation_energy_eV_per_atom": -0.028, "structure_is_from": "the Materials Project"}], "energy_above_that_mixture_meV_per_atom": 73}, "structure": {"cell": {"a": 5.68, "b": 8.475, "c": 6.34}, "sites": [["Li", "4a", 0, 0, 0], ["Ru", "4c", 0, 0.3577, 0.25], ["O", "8f", 0, 0.2436, 0.0275], ["O", "8g", 0.2481, 0.4777, 0.25]], "relaxed_in": "r²SCAN", "before_relaxation": {"source": "a calculated one from the Alexandria database", "space_group": "Cmcm", "cell": {"a": 5.77, "b": 8.73, "c": 6.627}, "sites": [["Li", "4a", 0, 0, 0], ["Ru", "4c", 0, 0.3542, 0.25], ["O", "8f", 0, 0.2395, 0.0353], ["O", "8g", 0.2496, 0.4712, 0.25]]}}, "notes_on_the_results": {"notes": ["Through its 6 O, Li shares edges with 2 Li, and corners with 6 Ru. Through its 4 O, Ru shares corners with 6 Li.", "Learned potentials relaxed some other structures of this formula and put them higher, and DFT didn't calculate them, so one may still be lower. The nearest is in space group I4_1/a, and is estimated to lie about 45 meV per atom higher.", "The relaxed crystal is itself among the listed phases, one from Alexandria."]}, "run_times": {"relaxation_and_ground_state": ["The learned potential PET-MAD, first guess at the structure, which DFT may not use (12 atoms): 12 s on 4 vCPUs (AMD EPYC).", "r²SCAN single point, 7 runs (12 atoms): from 7 s (192 k-points, light settings) to 27 s (192 k-points, spin-polarised, light settings) on 4 vCPUs, summing to 1.9 min.", "r²SCAN single point, 11 runs (spin-polarised): from 8 s (24 atoms, 96 k-points, light settings) to 70 s (48 atoms, 144 k-points) on 16 vCPUs (Intel Xeon), summing to 3.9 min.", "r²SCAN relaxation (12 atoms, 288 k-points, spin-polarised, 6 steps): 20 s on 16 vCPUs (Intel Xeon).", "r²SCAN single point with band energies, 2 runs (12 atoms, 576 k-points, spin-polarised): 12 s (bands at 8 k-points) and 29 s (bands at 252 k-points) on 16 vCPUs (Intel Xeon).", "Together these used 86 vCPU-minutes."]}}